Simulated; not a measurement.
{"fragment": "SiCl3CH2CHCH2", "formula": "SiC3H5Cl3", "face": "NiSi(010)", "about": "Part of a network of reactions for the thermal atomic layer deposition of NiSi on itself. The slab was cut from the crystal at rev-vdW-DF2's lattice (a = 5.156, b = 3.364, c = 5.600 Å), and is 6.7 Å thick, with its lowest 40% of atoms held and Ni and Si outermost. In rev-vdW-DF2 its surface energy is 16% above that of the lowest face that was tried, (111), at chemical potentials midway between those of the film's equilibria with its two neighbouring solids. In rev-vdW-DF2's tests of this slab with Cl, CO and an adatom, a finer k-mesh than the energies' moved an energy of adsorption by up to 0.01 eV (0.9%), a wider cell (where the site was the same) by 0.05 eV (3.9%), and more held layers by 0.03 eV (2.3%), where the percentages are of those energies' mean size. Large adsorbates in the wide cell also shift the top atoms sideways, by up to 0.5 Å, which those tests don't cover. ", "method": "Plane-wave PAW DFT. rev-vdW-DF2 made the structures and vibrations, from starts that learned potentials proposed, and r²SCAN+rVV10, optB88-vdW and RPBE are single points on those structures. optB88-vdW is close kin to rev-vdW-DF2, so their agreement shows little, and RPBE has no dispersion, so it binds large fragments too weakly. A star marks what is adsorbed. Each fragment is alone in its cell on a clean face, where a film that grows is crowded and rough. Energies are electronic, with no zero-point energy unless they say so. The slab is Ni40Si40, with its lowest 32 atoms held, in a cell of 1.16 nm² by 25 Å, with a dipole correction. Its k-mesh is 2×2 shifted for structures and 3×3 shifted for energies, which are extrapolated from a Gaussian smearing of 0.2 eV. Each energy had a search for lower electronic states. rev-vdW-DF2's also tested for a magnet, and the other methods have spin only where it found one. Free molecules and solids were relaxed in rev-vdW-DF2 too, in cells and meshes of their own, and each method has one cutoff for them and the slab. Atoms count as bonded within 1.22 times the sum of their covalent radii plus 0.1 Å, and hollows of different stacking aren't told apart. Wavenumbers are with the slab held still, so by the reduced mass the stretch of a bond to one of its atoms is too low, by up to about half where that atom is much the lighter.", "search": "The learned potential PET-MAD relaxed 112 starts, which were made by bringing the free molecule down onto the face, so a form that lies behind a barrier isn't among them. It then tried 96 changes to the lowest. Another learned potential relaxed 144 more starts. DFT relaxed 5 of the proposed structures.", "known_errors": ["Against 9 binding energies of H, O and small molecules on Ru, Rh and Ir, derived from measurements, the mean absolute error was 0.33 eV (29% of the mean size) in rev-vdW-DF2, 0.49 (43%) in r²SCAN+rVV10, 0.33 (29%) in optB88-vdW and 0.29 (25%) in RPBE. In rev-vdW-DF2, all of them were too strong. RPBE's error is mostly that of NH₃ and two alkanes, which it binds too weakly or not at all. In rev-vdW-DF2, 7 differences between them of over 0.2 eV (0.61 on average) were 25% off, and 100% had the right sign. So rev-vdW-DF2 missed our pass mark (0.2 eV and 25%, with differences under 50% off and 85% right in sign). Trends between faces are barely tested. No measured case had a halogen, a precursor or a large ligand, or was on Mo or a compound.", "A random 75 early fragments were searched again, about three times as hard and from another seed. In rev-vdW-DF2 that found a state over 0.1 eV lower (3% of a mean formation energy) in 6 of them, by at most 0.8 eV. The larger ones among them had had about 50 to 65 starts on PET-MAD, where later ones have 112."], "adsorption_energy_eV": {"reaction": "SiCl3CH2CHCH2(g) → SiCl3CH2CHCH2*", "rev-vdW-DF2": -2.09, "r²SCAN+rVV10": -2.49, "optB88-vdW": -2.11, "RPBE": -0.7, "range": "1.79 eV, 97% of their mean size (0.40 eV without RPBE)", "signs": "agree"}, "formation_energy_eV": {"reaction": "3 CH4(g) + SiH4(g) + 3 HCl(g) → SiCl3CH2CHCH2* + 7 H2(g)", "rev-vdW-DF2": -1.66, "r²SCAN+rVV10": -1.83, "optB88-vdW": -1.8, "RPBE": 0.42, "range": "2.25 eV, 158% of their mean size (0.17 eV without RPBE)", "signs": "differ, but only by RPBE's"}, "desorption": {"about": "Whole, by detailed balance with an ideal gas, assuming that every collision sticks with no barrier, on 15 sites a nm². It may react sooner. The adsorbate's atoms vibrate harmonically on a rigid slab, with imaginary modes and those under 50 cm⁻¹ raised to that, which understates the entropy of what is loosely bound.", "°C": [200, 300, 400], "rev-vdW-DF2_zero_point_change_on_adsorbing_eV": 0.03, "free_energy_of_adsorption_at_10_Pa_eV": {"rev-vdW-DF2": [-0.56, -0.25, 0.06], "r²SCAN+rVV10": [-0.97, -0.65, -0.34], "optB88-vdW": [-0.58, -0.27, 0.04]}, "log10_rate_constant_per_s": {"rev-vdW-DF2": [-2.2, 1.6, 4.2], "r²SCAN+rVV10": [-6.5, -2.0, 1.1], "optB88-vdW": [-2.4, 1.4, 4.0], "range": [4.3, 3.6, 3.1]}, "unbound_at_this_structure_or_too_weakly_bound_for_a_rate_in": ["RPBE"]}, "in_rev-vdW-DF2": {"bonded": "C to 1 Si (×2); Cl to 1 Ni", "bonds_to_the_slab_Å": {"C1–Si(s)": [1.92], "C4–Si(s)": [1.96], "Cl10–Ni(s)": [2.62]}, "own_bonds_Å": {"C1–C4": 1.54, "C4–C6": 1.54, "C6–Si9": 1.85, "Si9–Cl10": 2.08, "Si9–Cl11": 2.05, "Si9–Cl12": 2.05}, "bader_charge_e": -1.26, "bader_charges_e": {"C1": -0.63, "C4": -0.57, "C6": -0.72, "Si9": 2.79, "Cl10": -0.74, "Cl11": -0.73, "Cl12": -0.73}, "work_function_eV": {"clean": 5.01, "with_it": 4.64}, "d_band_centre_of_the_bonded_atoms_when_clean_eV": -1.77, "largest_move_of_a_slab_atom_Å": 0.17, "wavenumbers_cm-1": "18 32 45 65 99 102 157 173 177 224 232 307 361 433 463 524 579 588 702 752 760 936 985 1004 1059 1109 1187 1202 1273 1372 1382 2870 2899 2902 2940 2949", "poses_and_their_eV_above_it_on_the_structures_mesh": [["C to 1 Si (×2); Cl to 1 Ni", 0.0], ["C to 1 Si (×2)", 0.11], ["C to 1 Si (×2)", 0.16]], "structure_Å": "C1 0.00 0.00 1.71; H2 0.65 -0.29 2.55; H3 -0.92 -0.61 1.77; C4 -0.35 1.50 1.79; H5 0.60 2.07 1.87; C6 -1.21 1.75 3.05; H7 -0.86 1.11 3.88; H8 -2.27 1.46 2.87; Si9 -1.20 3.47 3.74; Cl10 -2.17 4.79 2.45; Cl11 -2.16 3.56 5.54; Cl12 0.72 4.16 3.96; Si(s) 0.91 -0.32 0.04; Si(s) -1.17 2.12 0.13; Ni(s) -2.69 3.89 0.04"}, "run_times": ["a search for a fragment's poses with the learned potential PET-MAD (92 atoms): 962 s on 16 vCPUs (AMD EPYC).", "relaxations with a learned potential, and not DFT (92 atoms): 31 s on one shared H100.", "rev-vdW-DF2 relaxation of a slab, 6 runs (80 to 92 atoms): 40 to 685 s each on 16 vCPUs (AMD EPYC, Intel Xeon).", "rev-vdW-DF2 single point on a slab, with a search for lower electronic states, 3 runs (80 to 92 atoms): 38 to 545 s each on 16 vCPUs (AMD EPYC, Intel Xeon).", "r²SCAN+rVV10 single point on a slab, with a search for lower electronic states, 2 runs (80 to 92 atoms): 477 to 607 s each on 16 vCPUs (Intel Xeon).", "optB88-vdW single point on a slab, with a search for lower electronic states, 2 runs (80 to 92 atoms): 35 to 55 s each on 16 vCPUs (AMD EPYC).", "RPBE single point on a slab, with a search for lower electronic states, 2 runs (80 to 92 atoms): 28 to 39 s each on 16 vCPUs (AMD EPYC).", "rev-vdW-DF2 force constants of an adsorbate by finite differences in the DFT code, 2 runs (92 atoms): 685 to 763 s each on 16 vCPUs (Intel Xeon)."]}